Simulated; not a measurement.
{"formula": "MgHfPt2", "space_group": "Cmcm", "property": "optical response and colour of a metal", "method": {"name": "r²SCAN", "program": "dft", "known_error": "In our tests on 21 metals, its reflectance near 633 nm missed the measured one by 4 percentage points in the median, but by 19 to 28 in copper, TiN and AuAl₂, and in an earlier test by 38 in VN."}, "notes": ["The spectrum is that of independent particles, without local fields or spin–orbit coupling. The free electrons' damping isn't calculated, but taken as 0.1 eV. The transitions between bands are smeared by 0.1 eV, and their lifetimes, which would smooth peaks and dips, are left out.", "A reflectance is a flat surface's at normal incidence, and the colour is that of its mirror reflection in daylight. They and ε are means over polarisations. The film is free-standing and has that mean ε, and the sunlight is AM1.5G. The sphere is far smaller than the wavelength, and a value for a range is a mean over photon energy.", "The lowest plasmon is taken as the first energy at which ε₁ rises through zero with an ε₂ under 2, or under 5 if that zero is sharp. The strongest peak of energy loss can lie far higher. Over 8 eV ε₁ often grazes zero, so the plasmon can be many eV wide, and another zero could have counted. Its energy hasn't been tested against measurement."], "caution": "The crystal's structure or ground state is in some doubt; see the notes after the results.", "structure": {"cell": {"a": 6.705, "b": 8.951, "c": 4.613}, "sites": [["Mg", "4c", 0, 0.108, 0.25], ["Hf", "4c", 0, 0.6381, 0.25], ["Pt", "8g", 0.2246, 0.3717, 0.25]], "relaxed_in": "r²SCAN", "starting_structure": "a calculated one from the Alexandria database"}, "values": {"unscreened_plasma_energy_of_free_electrons_eV": 5.81, "least_unscreened_plasma_energy_over_polarisations_eV": 5.71, "polarisation_of_plasmon_and_onset": "none, as they are those of the mean ε", "lowest_plasmon_eV": 13.24, "interband_onset_eV": null, "reflectance_percent": {"450 nm": 34, "550 nm": 56, "633 nm": 68, "650 nm": 70}, "permittivity_at_633_nm": {"ε1": -9.8, "ε2": 9.4}, "interband_ε2": {"0.5 eV": 91, "0.75 eV": 45, "1 eV": 26, "1.25 eV": 22, "1.5 eV": 16, "2 eV": 8.5, "3 eV": 6.8, "5 eV": 11}, "plasmonic_quality_−ε1/ε2_at_633_nm": 1.0, "colour_CIELAB": {"L*": 80, "a*": 5, "b*": 24, "C*": 24}, "sunlight_absorbed_by_an_opaque_piece_percent": 34, "daylight_through_a_10_nm_film_percent": 47, "width_of_hyperbolic_range_eV": 0.0, "absorption_of_a_small_sphere_in_water_um2_per_um3": {"400 to 700 nm": 28, "700 to 1350 nm": 4.3}, "mean_interband_ε2_from_800_to_2500_nm": 35}, "ground_state": {"method": "r²SCAN", "program": "dft", "energy_above_hull_meV_per_atom": 28, "magnetic_order": "none"}, "notes_on_the_results": {"notes": ["The free electrons' plasma energy is 5.81 eV (6.0 along a, 5.7 along b and 5.7 along c). The mean ε₁ first rises through zero at 2.66 eV, but with an ε₂ of 6.6 that is too damped to count as a plasmon. The lowest zero that is sharp, or has little loss, is the plasmon at 13.24 eV.", "Up to 8 eV, the mean ε₂ of the transitions between bands has a local peak of 11 at 5.5 eV. It is already over 1 at 0.3 eV, the lowest energy that is looked at, so no onset is given. A clear window, in which it stays under 1 just above the plasmon, is looked for only where the plasmon lies under 5 eV.", "Between 0.5 and 5 eV, a small sphere of it in water absorbs with its most prominent peak at 2.37 eV, where its cross-section for each volume is 40 μm² per μm³ and ε is −2.8 + 5.5i for the polarisation that absorbs most. The sphere's plasmon needs ε₁ near −3.5 and a small ε₂.", "From 5.15 eV to 5.88 eV, ε₁ is negative for one polarisation and positive for another, and that is the widest of several such stretches. But to count as hyperbolic it has to be larger in size than ε₂ in both, and no such range is 0.05 eV wide. Within that stretch it comes nearest at 5.59 eV, where ε is 1.9 + 12i along a, −1.5 + 9.8i along b and −0.37 + 13i along c.", "The remaining notes are on the crystal's structure and ground state.", "Another structure of this formula, one from the Materials Project in space group Fm-3m, lies 18 meV per atom below the crystal."]}, "run_times": {"this_property": ["r²SCAN single point with independent-particle optics (8 atoms, 480 k-points, 240-point k-mesh for the optics, 146 bands, k·p interpolation between the k-points): 1.8 min on 4 vCPUs (AMD EPYC)."]}}